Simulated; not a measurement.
{"formula": "ZrP2Se6", "space_group": "R3", "property": "electric field gradients and quadrupole couplings", "method": {"name": "r²SCAN+rVV10", "program": "dft", "known_error": "In our tests on 74 crystals, 83 quadrupole couplings of various elements lay typically 10% from the measured ones, and within 25% four times in five, though small ones can be far off."}, "notes": ["The gradients are for atoms at rest. Vzz is the tensor's principal value of largest size. A coupling is the size of eQVzz/h, for the isotope's tabulated quadrupole moment Q (Stone, IAEA, INDC(NDS)-0833, 2021). A site's number counts its element's sites in the structure's order.", "The remaining notes are on the crystal's structure and ground state.", "The gap in r²SCAN+rVV10 is typically 20 to 30% too narrow, by our tests."], "values": {"sites": {"Zr": {"Vzz_1e21_V_per_m2": -4.35, "asymmetry": 0.0, "Vzz_axis": "along c", "isotope": "91Zr", "quadrupole_coupling_size_MHz": 18.5, "highest_NQR_line_MHz": 5.55}, "P1": {"Vzz_1e21_V_per_m2": 0.29, "asymmetry": 0.0}, "P2": {"Vzz_1e21_V_per_m2": 0.26, "asymmetry": 0.0}, "Se1": {"Vzz_1e21_V_per_m2": 44.0, "asymmetry": 0.17}, "Se2": {"Vzz_1e21_V_per_m2": 44.1, "asymmetry": 0.17}}}, "structure": {"cell": {"a": 6.484, "c": 20.136}, "sites": [["Zr", "3a", 0, 0, 0], ["P", "3a", 0, 0, 0.2771], ["P", "3a", 0, 0, 0.387], ["Se", "9b", 0.0028, 0.3598, 0.752], ["Se", "9b", 0.0066, 0.6397, 0.5794]], "relaxed_in": "r²SCAN+rVV10", "starting_structure": "a calculated one from the Alexandria database"}, "ground_state": {"method": "r²SCAN+rVV10", "program": "dft", "energy_above_hull_meV_per_atom": 0, "magnetic_order": "none"}, "run_times": {"this_property": ["r²SCAN+rVV10 single point with electric field gradients (9 atoms, 196 k-points): 31 s on 4 vCPUs (AMD EPYC)."]}}